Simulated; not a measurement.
{"formula": "C9H10HoNO9", "space_group": "P-1", "property": "band gap under pressure", "method": {"name": "r²SCAN+rVV10, from cells of slightly less and more volume with the shape and atoms relaxed, at 0 K", "program": "our DFT code", "known_error": "In our tests of r²SCAN on nine mostly stiff crystals without moments, the gap's dE/d ln V was on average 1.0 eV from the measured one and its dE/dP 7 meV per GPa, though a soft crystal's error per GPa can be many times that; none of those tests used our PAW files with 4f in the core."}, "notes": ["Its molecules, chains or layers are only weakly bound to one another, so the modulus, and any slope per GPa, is rough.", "With 4f held in the core, the band edges are those of the other electrons, and the real crystal may have a 4f level between them.", "The remaining notes are on the crystal's structure and ground state.", "Ho is calculated as trivalent, with its 4f electrons held in the core, so their moment and levels are left out. Its PAW file is pslibrary's, regenerated with an added f projector that was set by agreement with VASP.", "The gap in r²SCAN+rVV10 is usually too narrow, but the 4f levels that are left out, above all Pr's and Tb's, can really lie inside a wide gap, and make the real one narrower still."], "values": {"gap_slope_with_pressure_meV_per_GPa": -85.7, "gap_slope_with_log_volume_eV": 1.53, "least_direct_gap_slope_with_log_volume_eV": 1.26, "hydrostatic_bulk_modulus_GPa": 17.9}, "structure": {"cell": {"a": 7.155, "b": 8.399, "c": 10.31, "alpha": 106.22, "beta": 98.81, "gamma": 94.37}, "sites": [["N", "2i", 0.1751, 0.0456, 0.4164], ["H", "2i", 0.0248, 0.6405, 0.6343], ["H", "2i", 0.0317, 0.7373, 0.2618], ["H", "2i", 0.1041, 0.0446, 0.3218], ["H", "2i", 0.1627, 0.501, 0.6127], ["H", "2i", 0.1779, 0.6351, 0.3599], ["H", "2i", 0.2757, 0.7379, 0.2525], ["H", "2i", 0.3381, 0.3197, 0.727], ["H", "2i", 0.3403, 0.7879, 0.5881], ["H", "2i", 0.4188, 0.453, 0.1011], ["H", "2i", 0.4013, 0.3455, 0.198], ["Ho", "2i", 0.2613, 0.7424, 0.9075], ["C", "2i", 0.0319, -0.0011, 0.0743], ["C", "2i", 0.0884, 0.4622, 0.0245], ["C", "2i", 0.1733, 0.7433, 0.3216], ["C", "2i", 0.2133, 0.1999, 0.5141], ["C", "2i", 0.2203, 0.8997, 0.4385], ["C", "2i", 0.3042, 0.2015, 0.6469], ["C", "2i", 0.3072, 0.9026, 0.5674], ["C", "2i", 0.3475, 0.0552, 0.6724], ["C", "2i", 0.4361, 0.0574, 0.8153], ["O", "2i", 0.0544, 0.9199, 0.8365], ["O", "2i", 0.066, 0.3591, 0.0886], ["O", "2i", 0.1357, 0.6023, 0.6805], ["O", "2i", 0.1651, 0.3273, 0.4817], ["O", "2i", 0.1651, 0.9166, 0.096], ["O", "2i", 0.2432, 0.5137, -0.0043], ["O", "2i", 0.4464, 0.918, 0.8382], ["O", "2i", 0.5049, 0.5876, 0.8292], ["O", "2i", 0.4948, 0.1966, 0.902]], "relaxed_in": "r²SCAN+rVV10", "starting_structure": "a measured one from the Crystallography Open Database"}, "ground_state": {"method": "r²SCAN+rVV10", "program": "our DFT code", "energy_above_hull_meV_per_atom": 114, "band_gap_eV": 2.94, "magnetic_order_without_4f_moments": "none"}, "notes_on_the_results": {"notes": ["With 2% less and more volume (steps of 0.02 in ln V), and the shape and atoms relaxed, the pressure changes by +0.38 and −0.34 GPa, which is a bulk modulus of 17.9 GPa. Each 1% of volume changes a by 0.48%, b by 0.21% and c by 0.45%, and the angles too.", "The r²SCAN+rVV10 gap changes by −31 meV when squeezed and by +31 meV when stretched, so dE/d ln V is 1.53 eV and dE/dP is −85.7 meV per GPa.", "The least direct gap changes by −25 meV when squeezed and by +25 meV when stretched, so its dE/d ln V is 1.26 eV and its dE/dP is −70.6 meV per GPa.", "The remaining notes are on the crystal's structure and ground state.", "Its volume ends 8% smaller than in the measured structure from which it began. The calculation leaves out thermal and zero-point expansion."]}, "run_times": {"this_property": ["Our DFT code, r²SCAN+rVV10 relaxation in a fixed cell, 11 runs (60 atoms, 72 k-points): from 33 s (1 step) to 2.7 min (8 steps) on 16 vCPUs (AMD EPYC), summing to 17 min.", "Our DFT code, r²SCAN+rVV10 single point with band energies, 3 runs (60 atoms, 18 k-points): from 24 s to 35 s (both of those: bands at 62 k-points) on 16 vCPUs, summing to 84 s.", "Together these used 4.9 vCPU-hours."]}}